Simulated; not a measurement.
{"formula": "Ta2Pd9Sn", "space_group": "P4/mmm", "property": "plasma frequency and Fermi velocity", "method": {"name": "r²SCAN", "program": "The DFT code and BoltzTraP2 26.3.1", "known_error": "In our tests on 28 metals, its plasma frequencies missed the measured ones by 13% in the median and were mostly too high, most of all in the magnets Fe and FeSn, at 1.7 and 2.6 times the measured."}, "notes": ["BoltzTraP2 interpolated the bands from 300 irreducible k-points. The sums over the Fermi surface are at 300 K, without spin–orbit coupling. The plasma frequency is Drude's, unscreened. All electrons are taken to have one mean free path λ, which isn't calculated. Correlations that make electrons heavier are left out."], "values": {"plasma_frequency_eV": 2.31, "rms_fermi_velocity_1e5_m_per_s": 2.31, "resistivity_times_mean_free_path_1e-16_ohm_m2": 23.6, "lowest_plasma_frequency_eV": 1.68, "highest_plasma_frequency_eV": 2.57, "resistivity_times_mean_free_path_along_best_axis_1e-16_ohm_m2": 19.8, "resistivity_times_mean_free_path_along_worst_axis_1e-16_ohm_m2": 38.6}, "structure": {"cell": {"a": 3.949, "c": 11.966}, "sites": [["Ta", "2g", 0, 0, 0.3308], ["Pd", "1c", 0.5, 0.5, 0], ["Pd", "2e", 0, 0.5, 0.5], ["Pd", "2h", 0.5, 0.5, 0.3396], ["Pd", "4i", 0, 0.5, 0.1786], ["Sn", "1a", 0, 0, 0]], "relaxed_in": "r²SCAN", "starting_structure": "a calculated one from the Alexandria database"}, "ground_state": {"method": "r²SCAN", "program": "dft", "energy_above_hull_meV_per_atom": 55, "magnetic_order": "none"}, "notes_on_the_results": {"notes": ["The plasma frequency is 2.57 eV in the ab plane and 1.68 along c, with a root mean square of 2.31. On their own k-mesh, these sums have 0.60 states per eV and atom at the Fermi level.", "The resistivity times λ is 19.8 × 10⁻¹⁶ Ω m² in the ab plane and 38.6 along c, with a harmonic mean of 23.6."]}, "run_times": {"this_property": ["r²SCAN single point with band energies (12 atoms, 256 k-points, bands at 56 k-points): 22 s on 4 vCPUs (AMD EPYC).", "r²SCAN single point with band energies, 4 runs (12 atoms, 256 k-points): from 13 s (bands at 126 k-points) to 27 s (bands at 320 k-points) on 16 vCPUs (AMD EPYC), summing to 82 s.", "BoltzTraP2, band interpolation and Boltzmann transport, 3 runs (12 atoms): from 4 s (6 bands, 56 irreducible k-points) to 5 s (7 bands, 126 irreducible k-points) on 4 vCPUs (AMD EPYC), summing to 13 s.", "Together these used 24 vCPU-minutes."]}}